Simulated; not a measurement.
{"formula": "AgSn2(PO4)3", "space_group": "R-3c", "property": "band gap under pressure", "method": {"name": "r²SCAN, from cells of slightly less and more volume with the shape and atoms relaxed, at 0 K", "program": "dft", "known_error": "In our tests of r²SCAN on nine mostly stiff crystals without moments, the gap's dE/d ln V was on average 1.0 eV from the measured one and its dE/dP 7 meV per GPa, though a soft crystal's error per GPa can be many times that."}, "notes": ["The slopes leave out spin–orbit coupling, which can change them.", "The remaining notes are on the crystal's structure and ground state.", "r²SCAN puts Cu's and Ag's filled d levels too high, so such a compound's gap is typically 0.8 to 1.5 eV too narrow, and can close."], "caution": "Some of these results are doubtful; see the notes after them.", "structure": {"cell": {"a": 8.658, "c": 22.618}, "sites": [["Ag", "6b", 0, 0, 0], ["Sn", "12c", 0, 0, 0.147], ["P", "18e", 0.2915, 0, 0.25], ["O", "36f", 0.0232, 0.1899, 0.9114], ["O", "36f", 0.0275, 0.2089, 0.1942]], "relaxed_in": "r²SCAN", "starting_structure": "a calculated one from the Materials Cloud three-dimensional crystals database, as copied in the data set Massive Atomic Diversity"}, "values": {"gap_slope_with_pressure_meV_per_GPa": null, "gap_slope_with_log_volume_eV": null, "least_direct_gap_slope_with_log_volume_eV": null, "hydrostatic_bulk_modulus_GPa": 138}, "ground_state": {"method": "r²SCAN", "program": "dft", "energy_above_hull_meV_per_atom": 0, "band_gap_eV": 3.06, "band_gap_with_spin_orbit_eV": 2.97, "magnetic_order": "none"}, "notes_on_the_results": {"notes": ["With 2% less and more volume (steps of 0.02 in ln V), and the shape and atoms relaxed, the pressure changes by +2.89 and −2.64 GPa, which is a bulk modulus of 138 GPa. Each 1% of volume changes a by 0.28% and c by 0.44%.", "The r²SCAN gap changes by +72 meV when squeezed and by −83 meV when stretched. Those make no single slope. The squeezed side alone gives a dE/d ln V of −3.62 eV and the stretched side −4.16, and neither counts as a result.", "The least direct gap changes by +72 meV when squeezed and by −83 meV when stretched. Those make no single slope. The squeezed side alone gives a dE/d ln V of −3.62 eV and the stretched side −4.16, and neither counts as a result."]}, "run_times": {"this_property": ["r²SCAN relaxation in a fixed cell, 5 runs (36 atoms, 108 k-points): from 16 s (2 steps) to 29 s (6 steps) on 16 vCPUs (AMD EPYC), summing to 1.8 min.", "r²SCAN single point with band energies, 3 runs (36 atoms, 25 k-points, bands at 24 k-points): 11 to 13 s each on 16 vCPUs (AMD EPYC), summing to 35 s.", "Together these used 38 vCPU-minutes."]}}